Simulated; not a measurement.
{"formula": "TaCo2B2", "space_group": "P2_1/m", "property": "optical response and colour of a metal", "method": {"name": "r²SCAN", "program": "dft", "known_error": "In our tests on 21 metals, its reflectance near 633 nm missed the measured one by 4 percentage points in the median, but by 19 to 28 in copper, TiN and AuAl₂, and in an earlier test by 38 in VN."}, "notes": ["The spectrum is that of independent particles, without local fields or spin–orbit coupling. The free electrons' damping isn't calculated, but taken as 0.1 eV. The transitions between bands are smeared by 0.1 eV, and their lifetimes, which would smooth peaks and dips, are left out.", "A reflectance is a flat surface's at normal incidence, and the colour is that of its mirror reflection in daylight. They and ε are means over polarisations. The film is free-standing and has that mean ε, and the sunlight is AM1.5G. The sphere is far smaller than the wavelength, and a value for a range is a mean over photon energy.", "The lowest plasmon is taken as the first energy at which ε₁ rises through zero with an ε₂ under 2, or under 5 if that zero is sharp. The strongest peak of energy loss can lie far higher. Over 8 eV ε₁ often grazes zero, so the plasmon can be many eV wide, and another zero could have counted. Its energy hasn't been tested against measurement.", "The remaining notes are on the crystal's structure and ground state.", "r²SCAN puts the magnetic metals Cr, Fe and Co too low in energy beside many of their compounds, so one that has been made can seem unstable, most of all where that element is among its competing phases."], "caution": "The crystal's structure or ground state is in some doubt; see the notes after the results.", "structure": {"cell": {"a": 3.626, "b": 3.245, "c": 8.177, "beta": 95.23}, "sites": [["Ta", "2e", 0.2055, 0.25, 0.2541], ["Co", "2e", 0.34, 0.25, 0.904], ["Co", "2e", 0.7499, 0.25, 0.4967], ["B", "2e", 0.2803, 0.25, 0.6521], ["B", "2e", 0.8575, 0.25, 0.9844]], "relaxed_in": "r²SCAN", "starting_structure": "a calculated one from the Alexandria database"}, "values": {"unscreened_plasma_energy_of_free_electrons_eV": 3.21, "least_unscreened_plasma_energy_over_polarisations_eV": 2.71, "polarisation_of_plasmon_and_onset": "in the direction in which the crystal conducts best", "lowest_plasmon_eV": 22.16, "interband_onset_eV": null, "reflectance_percent": {"450 nm": 51, "550 nm": 55, "633 nm": 57, "650 nm": 57}, "permittivity_at_633_nm": {"ε1": 1.8, "ε2": 25}, "interband_ε2": {"0.5 eV": 55, "0.75 eV": 32, "1 eV": 27, "1.25 eV": 35, "1.5 eV": 41, "2 eV": 25, "3 eV": 17, "5 eV": 10}, "colour_CIELAB": {"L*": 79, "a*": 1, "b*": 4, "C*": 4}, "sunlight_absorbed_by_an_opaque_piece_percent": 43, "daylight_through_a_10_nm_film_percent": 20, "width_of_hyperbolic_range_eV": 0.0, "absorption_of_a_small_sphere_in_water_um2_per_um3": {"400 to 700 nm": 12, "700 to 1350 nm": 3.5}, "mean_interband_ε2_from_800_to_2500_nm": 36}, "ground_state": {"method": "r²SCAN", "program": "dft", "energy_above_hull_meV_per_atom": 70, "magnetic_order": "none"}, "notes_on_the_results": {"notes": ["The free electrons' plasma energy is 3.21 eV (3.6 along b, 3.2 at 22° from c and 2.7 at 28° from a). The plasmon is given for light polarised in the direction in which the crystal conducts best. That polarisation's ε₁ first rises through zero at 0.87 eV, but with an ε₂ of 28 that is too damped to count as a plasmon. The lowest zero that is sharp, or has little loss, is the plasmon at 22.16 eV.", "Up to 8 eV, the mean ε₂ of the transitions between bands has a local peak of 43 at 1.4 eV. For light polarised in the direction in which the crystal conducts best, the ε₂ of the transitions between bands is already over 1 at 0.3 eV, the lowest energy that is looked at, so no onset is given. A clear window, in which it stays under 1 just above the plasmon, is looked for only where the plasmon lies under 5 eV.", "At 633 nm, by axis, ε is −3.1 + 25i at 15° from c, 2.3 + 29i at 20° from a and 6.3 + 22i along b. Depending on the polarisation, the reflectance runs from 52 to 60%, a contrast of 8 points.", "The absorption of a small sphere of it in water has no strong, clear peak between 0.5 and 5 eV, but rises to 48 μm² per μm³ by 5 eV. The sphere's plasmon needs ε₁ near −3.5 and a small ε₂.", "From 3.97 eV to 6.78 eV, ε₁ is negative for one polarisation and positive for another, and that is the widest of several such stretches. But to count as hyperbolic it has to be larger in size than ε₂ in both, and no such range is 0.05 eV wide. Within that stretch it comes nearest at 5.85 eV, where ε is −1.4 + 8.8i along c and 1.3 + 8.7i perpendicular to the bc plane.", "The remaining notes are on the crystal's structure and ground state.", "Another structure of this formula, one from OQMD in space group I4/mmm, lies 66 meV per atom below the crystal."]}, "run_times": {"this_property": ["r²SCAN single point with independent-particle optics (10 atoms, 648 k-points, 324-point k-mesh for the optics, 118 bands, k·p interpolation between the k-points): 44 s on 16 vCPUs (Intel Xeon)."]}}